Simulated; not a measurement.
{"conductor": "W (bcc)", "boundary": "Σ3 (441)/(225)[1-10] asymmetric tilt boundary", "disorientation_deg": 60.0, "series": ["The resistance of grain boundaries in W (bcc): the misorientation of the (111) twin, on other planes through [1-10]", "The resistance of the Σ3 (441)/(225)[1-10] asymmetric tilt boundary in cubic conductors"], "method": "Landauer transmission at zero bias between two semi-infinite perfect crystals, from plane-wave PAW DFT in our DFT code, in r²SCAN, PBEsol, LAK (the meta-GGA of Lebeda, Aschebrock and Kümmel) and PBEsol+SOC (with spin–orbit coupling), all on one structure. The junction's potential comes from a slab of 177 atoms, with about 15 Å or more of each crystal, k-points that span 38 Å or more, a Gaussian smearing of 0.1 eV and no search for lower electronic states. Each crystal's potential comes from a bulk run of its own. The plane waves fade out smoothly around 330 eV in r²SCAN, 330 eV in PBEsol, 570 eV in LAK and 330 eV in PBEsol+SOC. The conductance per area, G, is averaged over the electrons' energies at 300 K, with the atoms at rest, and is summed over 426 inequivalent k-points in r²SCAN, which the program refined. With G₁ and G₂ the perfect crystals' ballistic conductances, the specific resistance is 1/G − (1/G₁ + 1/G₂)/2, a formula that takes the arriving electrons' directions to be randomised. 1 fΩ m² is 10⁻¹⁵ Ω m². In r²SCAN, PBEsol, LAK and PBEsol+SOC we left out the program's second self-consistent run, at 300 K and on refined k-points.", "structure_found_by": "The clean boundary is flat, ordered and at 0 K. 1,724 trials on interatomic potentials, ranked by the learned potential PET-MAD, proposed its forms. r²SCAN relaxed the best in a periodic bicrystal, whose boundaries are about 13 Å apart, and this is the lowest that ended soundly, or the simplest that ties with it. It was then set between two perfect crystals at r²SCAN's lattice, which were held at the offset of that bicrystal's grains, and r²SCAN relaxed the 19 Å between them again, in a slab with about 7 Å or more of each.", "tests": "On 15 ordered grain boundaries in 11 conductors, 25 Å of each crystal in the slab changed the resistance by at most 0.5%. Relaxing a region about 10 Å thicker around each of those boundaries changed its resistance by at most 2%. As a second code, SIESTA with TBtrans repeated 200 of our smaller ordered boundaries in PBEsol, on the same structures and by the same formula. Of those, 95 had a guest, and 183 were drawn at random. It gave no result on 2 more. Our DFT code's whole resistance differed from SIESTA's by a median 1.3%, and by at most 20%.", "lab_check": "This method missed its lab check. As a share of what measured polycrystals show for each boundary crossed, which is itself uncertain by up to twofold, the median resistance of clean coincidence boundaries was about 90% in Al, 20% in Cu and 20% in Ni. Against less certain measurements it was about 50% in Au and 80% in Mo. Aluminium's coherent twin resisted 9 times as much as in its one measurement, in each of two programs. Earlier studies by this method missed too, as real boundaries in bulk metals resisted more than the calculated ones.", "doubts": ["Some of these results are doubtful; see the notes after them."], "results": {"r²SCAN": {"specific_resistance_fOhm_m2": 1.55, "conductance_per_fOhm_m2": 0.3633, "perfect_crystal's_ballistic_conductance_per_fOhm_m2": {"lower grain": 0.815, "upper grain": 0.846}, "percent_of_channels_reflected": {"lower grain": 55.4, "upper grain": 57.1}, "percent_that_must_reflect_for_want_of_a_channel_at_the_same_wavevector_of_this_cell": {"lower grain": 10.0, "upper grain": 13.0}, "program's_estimate_of_the_k_sum's_error_in_the_conductance_percent": 0.7}, "PBEsol": {"specific_resistance_fOhm_m2": 1.43, "conductance_per_fOhm_m2": 0.3956, "perfect_crystal's_ballistic_conductance_per_fOhm_m2": {"lower grain": 0.898, "upper grain": 0.93}, "percent_of_channels_reflected": {"lower grain": 55.9, "upper grain": 57.4}, "percent_that_must_reflect_for_want_of_a_channel_at_the_same_wavevector_of_this_cell": {"lower grain": 10.0, "upper grain": 13.0}, "program's_estimate_of_the_k_sum's_error_in_the_conductance_percent": 0.8}, "LAK": {"specific_resistance_fOhm_m2": 1.81, "conductance_per_fOhm_m2": 0.3136, "perfect_crystal's_ballistic_conductance_per_fOhm_m2": {"lower grain": 0.708, "upper grain": 0.742}, "percent_of_channels_reflected": {"lower grain": 55.7, "upper grain": 57.7}, "percent_that_must_reflect_for_want_of_a_channel_at_the_same_wavevector_of_this_cell": {"lower grain": 10.0, "upper grain": 14.0}, "program's_estimate_of_the_k_sum's_error_in_the_conductance_percent": 0.7}, "PBEsol+SOC": {"specific_resistance_fOhm_m2": 1.66, "conductance_per_fOhm_m2": 0.3393, "perfect_crystal's_ballistic_conductance_per_fOhm_m2": {"lower grain": 0.764, "upper grain": 0.79}, "percent_of_channels_reflected": {"lower grain": 55.6, "upper grain": 57.0}, "percent_that_must_reflect_for_want_of_a_channel_at_the_same_wavevector_of_this_cell": {"lower grain": 13.0, "upper grain": 16.0}, "program's_estimate_of_the_k_sum's_error_in_the_conductance_percent": 0.7}}, "range_across_methods_as_percent_of_their_mean": 23.3, "resistivity_that_one_such_boundary_across_a_line_every_10_nm_would_add_uOhm_cm": {"r²SCAN": 15.5, "PBEsol": 14.3, "LAK": 18.1, "PBEsol+SOC": 16.6}, "copper_calculated_likewise": {"boundary": "Σ5 (210)[001] symmetric tilt boundary", "specific_resistance_fOhm_m2": {"r²SCAN": 0.142, "PBEsol": 0.14, "LAK": 0.146}, "this_boundary's_over_that": {"r²SCAN": 11, "PBEsol": 10, "LAK": 12}}, "the_boundary": {"about": "In r²SCAN, for the clean boundary in the periodic bicrystal. A bond joins atoms within 3.83 Å. An atom is disturbed if its neighbours lie, as a root mean square, over a tenth of the shortest bond from their places in either grain.", "lattice_constants_A": [3.169, 3.169, 3.169], "energy_J_m2": 2.372, "excess_volume_A3_per_A2": 0.29, "repeat's_area_A2": 57.7, "the_boundary's_plane_is": "no mirror or glide plane", "disturbed_atoms_per_nm2": 32.9, "net_bonds_missing_per_nm2": 20.8, "shortest_distances_A": {"bicrystal": {"W–W": 2.49}, "bulk": {"W–W": 2.74}}}, "its_electrons": {"method": "r²SCAN", "percent_reflected_at_0.15_eV_below_the_Fermi_level_at_it_and_0.15_eV_above": [55, 56, 60], "least_and_most_Bader_charge_e": {"between_the_crystals": {"W": [-0.22, 0.2]}, "in_the_lower_crystal": {"W": 0.02}}}, "structure": {"repeat_in_the_plane_A": [[4.4816, 0.0, 0.0], [2.2408, 12.8725, 0.0]], "lower_crystal": {"fills_the_heights_below_A": 4.091, "vectors_A": [[-4.4816, 0.0, 0.0], [-2.2408, -12.8725, 0.0], [-2.2408, -1.5603, 0.2758]], "atoms_A": [["W", 3.361, 0.78, 6.987]]}, "atoms_between_A": [["W", 1.12, 3.504, 4.23], ["W", 3.361, 1.95, 4.505], ["W", 1.12, 0.388, 4.779], ["W", 5.602, 11.706, 5.057], ["W", 3.361, 10.148, 5.334], ["W", 5.602, 8.589, 5.603], ["W", 3.361, 7.028, 5.88], ["W", 1.12, 5.472, 6.154], ["W", 3.361, 3.905, 6.435], ["W", 1.12, 2.343, 6.705], ["W", 3.361, 0.788, 6.99], ["W", 3.361, 12.093, 7.267], ["W", 5.602, 10.531, 7.538], ["W", 3.361, 8.976, 7.815], ["W", 5.602, 7.405, 8.096], ["W", 3.361, 5.846, 8.37], ["W", 1.12, 4.293, 8.621], ["W", 3.361, 2.726, 8.93], ["W", 1.12, 1.158, 9.204], ["W", 5.602, 12.486, 9.449], ["W", 3.361, 10.915, 9.753], ["W", 5.602, 9.348, 10.024], ["W", 3.361, 7.808, 10.274], ["W", 1.12, 6.231, 10.582], ["W", 3.361, 4.68, 10.84], ["W", 1.12, 3.169, 11.028], ["W", 3.361, 1.551, 11.498], ["W", 3.361, 12.854, 11.677], ["W", 5.602, 11.336, 11.836], ["W", 3.361, 9.729, 12.315], ["W", 5.602, 8.16, 12.502], ["W", 3.361, 6.658, 12.634], ["W", 1.12, 4.98, 13.209], ["W", 1.12, 2.117, 13.299], ["W", 3.361, 0.212, 14.089], ["W", 5.602, 10.295, 14.121], ["W", 3.361, 2.913, 14.476], ["W", 3.361, 5.564, 14.877], ["W", 3.361, 8.377, 14.902], ["W", 3.361, 11.104, 15.302], ["W", 1.12, 0.907, 15.574], ["W", 1.12, 3.685, 15.833], ["W", 1.12, 6.409, 16.119], ["W", 5.602, 9.091, 16.39], ["W", 5.602, 11.873, 16.657], ["W", 3.361, 1.726, 16.936], ["W", 3.361, 4.443, 17.249], ["W", 3.361, 7.187, 17.473], ["W", 3.361, 9.916, 17.754], ["W", 3.361, 12.646, 18.047], ["W", 1.12, 2.498, 18.304], ["W", 1.12, 5.238, 18.589], ["W", 5.602, 7.963, 18.866], ["W", 5.602, 10.688, 19.128], ["W", 3.361, 0.548, 19.421], ["W", 3.361, 3.275, 19.705], ["W", 3.361, 6.015, 19.972], ["W", 3.361, 8.74, 20.246], ["W", 3.361, 11.463, 20.518], ["W", 1.12, 1.324, 20.8], ["W", 1.12, 4.052, 21.074], ["W", 5.602, 6.782, 21.349], ["W", 5.602, 9.513, 21.621], ["W", 5.602, 12.244, 21.896], ["W", 3.361, 2.102, 22.177], ["W", 3.361, 4.837, 22.46], ["W", 3.361, 7.568, 22.731], ["W", 3.361, 10.299, 23.003], ["W", 1.12, 0.155, 23.276]], "upper_crystal": {"fills_the_heights_above_A": 23.415, "vectors_A": [[4.4816, 0.0, 0.0], [2.2408, 12.8725, 0.0], [0.0, 2.7305, 0.2758]], "atoms_A": [["W", 1.12, -4.139, 20.243]]}}, "notes_on_the_results": {"doubts": ["In the transmission's longer slab r²SCAN leaves a force of 0.16 eV/Å on a relaxed atom."]}, "run_times": ["r²SCAN relaxation between two leads, in our DFT code (119 atoms): 112 s on 32 vCPUs (AMD EPYC).", "r²SCAN transmission in our DFT code (177 atoms): 5,109 s on 32 vCPUs (AMD EPYC 9755).", "PBEsol transmission in our DFT code (177 atoms): 4,573 s on 32 vCPUs (Intel Xeon).", "LAK transmission in our DFT code (177 atoms): 283 s on one H100.", "PBEsol+SOC transmission in our DFT code (177 atoms): 1,344 s on one H100."]}